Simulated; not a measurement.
{"property": "capture of carriers at a defect's level", "host": "rock-salt MgO", "formula": "MgO", "space_group": "Fm-3m", "defect": "Li on a site of Mg", "symbol": "Li_Mg", "level": "(0/-1)", "series": ["Capture at the levels of Li_Mg in rock-salt MgO", "Capture at the (0/-1) level of Li_Mg in rock-salt MgO, alone and with a neighbouring defect", "Capture at the (0/-1) level of defects on a site of Mg in rock-salt MgO", "Capture at the (0/-1) level of Li on a cation's site, in several hosts"], "method": "Every value is calculated by DFT, and not measured, in our plane-wave PAW DFT code. Each is under its method's name: the screened hybrid HSE06; DD-r²SCAN, which is r²SCAN with a share of 1/ε∞ = 0.333 of unscreened exact exchange; the middle-range hybrid HISS; or plain r²SCAN, whose gap is too narrow. The cell has 160 sites, on r²SCAN's lattice, with one mean-value k-point and smooth cutoffs centred on 510 eV (HSE06 and HISS) and 540 eV (DD-r²SCAN and r²SCAN). Each charge's start came from a search of many sites, shapes and spins in r²SCAN and HSE06, on an earlier build. HSE06 relaxed those starts. To find two states that a downhill path joins, one charge's structure is then given the other charge and relaxed. Each method relaxed both states at those spins, and followed each along the line through the minima, with closed shells kept unpolarised. Lower electronic states were searched for at both minima's structures, and not at the other points. The points take a looser SCF tolerance than the default, which moved a test's energy by under 0.2 meV. Where the carrier leaves its orbital on the defect, the difference of the two curves is extended as a straight line. Levels have Kumagai and Oba's correction (Phys. Rev. B 89, 195205), and count from that method's own band edges. The ions beyond the cell are added, as a second vibration that a point charge displaces, to the relaxation energies, Huang–Rhys factors, light, barriers and cross-sections. Cross-sections follow Alkauskas, Yan and Van de Walle (Phys. Rev. B 90, 075202), on each method's anharmonic curves. All take HSE06's electron–phonon coupling with the bands within 26 meV of the edge, uncorrected for the cell's charge, and a point charge's Sommerfeld factor at HSE06's harmonic mean mass. That analysis is by our own code. There is no spin–orbit coupling, dispersion term, vibrational entropy or narrowing of the gap by vibrations.", "lab_check": {"result": "This kind missed most of the marks that were set before it was compared with measurements. Only its levels passed. The figures are HSE06's, mostly for Si, Ge and GaN, and no gate oxide or silicon nitride was checked.", "levels": "Passed in HSE06 and DD-r²SCAN, and missed in the other two. 55 of 57 were found, and missed by 0.13 eV on average (10% of the gap), and by up to 0.67. DD-r²SCAN's missed by 0.13, HISS's by 0.18 and r²SCAN's by 0.28. Differences within a host missed by 0.14 eV, which is 90% of their mean size, though those over 0.2 eV had the right sign in 93% of pairs. The only three in oxides (Ga₂O₃ and ZnO) were all about 0.4 eV too shallow (34 to 71% of their depth). HSE06's gaps of GaN and AlN are 8% too narrow, and the other hybrids' 5 to 16% too wide. Oxides' gaps may be further off.", "relaxation_energies": "Missed. 20 were too large by 0.17 eV on average (53% of the measured mean), as an offset and not a factor, and the other hybrids' were larger still. In GaN about 0.07 eV of that comes from how the measured ones are defined. Changes within a host were good to 28%, and those over 0.1 eV had the right sign in 96% of pairs. Ten phonon energies were 37% too low, largely as they leave out the ions beyond the cell.", "light": "Missed. All 16 energies were too low, by 0.45 eV on average (17%; DD-r²SCAN's missed by 12% and HISS's by 11%) and by up to 1.3 in ZnO, though changes over 0.2 eV within a host all had the right sign. Ten widths in GaN were within 11% on average, but their order was unreliable.", "cross_sections": "Missed badly. 30 of 44 got a value. The 16 that release under three times their relaxation energy were off by a median factor of 10, and by up to 10⁵. The other 14 were off by a median factor of about 6,000, and by up to 10¹⁰ or more, nearly all too low, as were all 7 at attractive centres.", "barriers": "Missed. The cross-sections' own had a value for only 11, which missed by 0.02 eV on average, or as much as their size. Of the 16 classical barriers on the curves, 8 were under 0.1 eV, and the rest were 0.12 to 2.3 eV. So a high barrier or a small cross-section here doesn't show that the real capture is slow."}, "known_error": "A random sample, of 69 levels of 25 defects, was repeated in HSE06 in a cell about twice as large, at one k-point. In gaps over 2 eV the levels moved by 0.3% of the gap on average, the relaxation energies by 1.5% of their mean and the barriers by 5% of theirs. In narrower gaps those were 1.3%, 7% and 27%, the last mostly in a few cases. Cross-sections typically moved under twofold, but at worst by over 10⁵ (in Ge). By the later, fuller set of those repeats, about one in nine distances between the minima, and one in seven Huang–Rhys factors, moved by 10% or more. Searching 26 crossings in all coordinates changed their barriers by about 20% of their mean, and lowered 5 by over 0.1 eV. In a small cell, VASP's HSE06 repeated 172 sums of the two relaxation energies to 0.3% of their mean in the wider gaps, and to 0.5% in the narrower. In one more it ended in another electronic state, and was 55% higher. A barrier that rests on an extended curve is rough. Searching 61 defects again, with three times the random moves, found a lower state at 7 of their 183 stable charges (4%).", "definitions": "Q is the mass-weighted distance along the straight line from the higher charge's minimum (x = 0) to the lower's (x = 1). A charge's relaxation energy is its energy at the other's structure above its own minimum. Its phonon energy is from the cell's curvature along Q about that minimum, and its Huang–Rhys factor counts the phonons in its relaxation. A barrier on the curves is the least classical energy at which the two states meet, with the carrier at its band's edge. Tunnelling or a crossing off the line can make a real activation energy far lower, and a repulsive centre's field adds to it. Marcus's is (released − λ)²/4λ, for the mean relaxation energy λ, where the two are within twofold. A capture is inverted if it releases more than the final charge's relaxation energy. Light's energies are vertical ones, between the level and that band's edge. They're given where they lie in the gap and both charges keep the carrier on the defect, and don't show that it glows. A width is at half height, for a Gaussian. It takes one vibration along the line for all those in the cell, and so is narrower than they would give wherever soft and stiff ones both take part. A cross-section is for direct capture by many phonons alone, into one final structure, and is the coefficient over √(3kT/m), with the density-of-states mass. It leaves out capture through excited or hydrogen-like states, other vibrations, Auger capture and light, so a real one can be far larger. The carrier is taken to be in its band, though many oxides trap holes by themselves. A host's atom between the sites, with an empty site beside it, has sometimes just swung aside by about 1 Å, with its bonds whole. A small v is a vacancy.", "band_gap_eV": {"HSE06": 6.54, "DD-r²SCAN": 8.62, "HISS": 7.81, "r²SCAN": 5.69}, "level_above_valence_band_eV": {"HSE06": 0.38, "DD-r²SCAN": 1.43, "HISS": 0.84}, "distance_between_the_minima_u½Å": {"HSE06": 1.24, "DD-r²SCAN": 1.54, "HISS": 1.53}, "longest_move_of_an_atom_Å": {"HSE06": 0.19, "DD-r²SCAN": 0.22, "HISS": 0.22}, "part_of_each_relaxation_energy_from_ions_beyond_the_cell_eV": 0.42, "states": [{"charge": 0, "net_spin_μB": 1, "structure_in_HSE06": "One Li lies on a 6-fold site of Mg, with 6 O at 1.96 to 2.30 Å.", "relaxation_is_a_rough_one_from_an_extended_curve_in": "HSE06, DD-r²SCAN and HISS", "relaxation_energy_eV": {"HSE06": 0.82, "DD-r²SCAN": 1.34, "HISS": 1.26}, "phonon_energy_meV": {"HSE06": 50, "DD-r²SCAN": 60, "HISS": 60}, "Huang_Rhys_factor": {"HSE06": 13.0, "DD-r²SCAN": 20.0, "HISS": 19.0}}, {"charge": -1, "net_spin_μB": 0, "structure_in_HSE06": "One Li lies on a 6-fold site of Mg, with 6 O at 2.16 Å.", "relaxation_energy_eV": {"HSE06": 1.17, "DD-r²SCAN": 1.54, "HISS": 1.54}, "phonon_energy_meV": {"HSE06": 65, "DD-r²SCAN": 65, "HISS": 65}, "Huang_Rhys_factor": {"HSE06": 16.0, "DD-r²SCAN": 22.0, "HISS": 22.0}}], "electron_capture": {"reaction": "Li_Mg(0) + e⁻ → Li_Mg(-1)", "centre": "neutral", "energy_released_eV": {"HSE06": 6.16, "DD-r²SCAN": 7.19, "HISS": 6.97}, "barrier_on_the_curves_eV": {"HSE06": "over 2.5", "DD-r²SCAN": "over 2.5", "HISS": "over 2.5"}, "Marcus's_barrier_eV": {"HSE06": "over 2.5", "DD-r²SCAN": "over 2.5", "HISS": "over 2.5"}, "emitted_light_eV": {"HSE06": 4.99, "DD-r²SCAN": 5.65, "HISS": 5.44}, "its_width_at_0_K_eV": {"HSE06": 0.73, "DD-r²SCAN": 0.77, "HISS": 0.78}, "doubts_on_the_cross_section": "In HSE06 the capture releases over three times its relaxation energy, where one vibration gives far too little, and other routes usually take over. The coupling along the line is very weak, as it is where symmetry forbids it, so other vibrations, or a band just past the edge, may carry the capture.", "direct_multiphonon_cross_section_at_300_K_cm²": {"HSE06": "under 1e-24", "DD-r²SCAN": "under 1e-24", "HISS": "under 1e-24"}, "in_HSE06": {"coupling_eV_per_u½Å": 0.0014, "coupling_taken_at": "Li_Mg(0)", "Sommerfeld_factor_at_300_K": 1.0}}, "hole_capture": {"reaction": "Li_Mg(-1) + h⁺ → Li_Mg(0)", "centre": "attractive", "energy_released_eV": {"HSE06": 0.38, "DD-r²SCAN": 1.43, "HISS": 0.84}, "barrier_rests_on_an_extended_curve_in": "HSE06, DD-r²SCAN and HISS", "barrier_on_the_curves_eV": {"HSE06": 0.06, "DD-r²SCAN": 0.0, "HISS": 0.04}, "Marcus's_barrier_eV": {"HSE06": 0.09, "DD-r²SCAN": 0.0, "HISS": 0.06}, "absorbed_light_that_frees_the_carrier_eV": {"HSE06": 1.55, "DD-r²SCAN": 2.97, "HISS": 2.37}, "doubts_on_the_cross_section": "A value over 1.9e-14 cm² passes what s-wave scattering allows at 300 K, so it only shows that the capture is very fast.", "direct_multiphonon_cross_section_at_300_K_cm²": {"HSE06": 9.9e-14, "DD-r²SCAN": 8.5e-13, "HISS": 2.4e-13}, "its_range_among_the_hybrids_in_decades": 0.9, "in_HSE06": {"coupling_eV_per_u½Å": 0.1, "coupling_taken_at": "Li_Mg(0)", "Sommerfeld_factor_at_300_K": 15.0, "coefficient_at_300_K_cm³_per_s": 7.7e-07, "cross_section_cm²": {"150 K": 1.8e-13, "450 K": 7.9e-14}, "its_activation_energy_near_300_K_eV": -0.02}}, "agreement_between_methods": {"the_level_lies": {"in the gap's lower half": "HSE06, DD-r²SCAN and HISS"}, "the_lower_barrier_on_the_curves_is": {"the hole's": "HSE06, DD-r²SCAN and HISS"}, "the_electron's_capture_is": {"inverted": "HSE06, DD-r²SCAN and HISS"}, "the_hole's_capture_is": {"not inverted": "HSE06 and HISS", "inverted": "DD-r²SCAN"}, "range_of_λ_among_the_hybrids_as_percent_of_its_mean": 35}, "atoms_in_HSE06": {"orbital_that_takes_the_carrier": "By Löwdin's projections at x = 0.5 and one k-point, which can make like atoms differ, it has 40% on O6 (mostly p) and 6% on O5 (mostly p), and 12% on the half of the atoms that is furthest from the defect.", "bonds_and_near_distances_that_change_most_Å_from_0_to_-1": ["O1–Li1 1.964 → 2.158", "Mg3–O6 2.215 → 2.043", "O6–Li1 2.301 → 2.158", "Mg3–O7 2.007 → 2.106", "O6–Mg1 2.146 → 2.071", "O6–Mg2 2.146 → 2.072"], "columns": "atom | place at x = 0, in Å from the defect's middle | move to x = 1, in Å | moments at x = 0 and 1, in μB | Bader charges likewise", "nearest_atoms": ["Li1 | 0.00 0.00 0.00 | -0.19 0.00 -0.01 | 0.00 0.00 | 0.89 0.89", "O1 | 1.96 0.00 0.00 | 0.00 0.00 0.00 | 0.00 0.00 | -1.73 -1.73", "O2 | -0.20 0.00 2.13 | 0.01 0.00 0.02 | 0.04 0.00 | -1.70 -1.73", "O3 | -0.20 -2.14 0.00 | 0.01 -0.02 0.00 | 0.04 0.00 | -1.70 -1.73", "O4 | -0.20 2.14 0.00 | 0.01 0.02 0.00 | 0.04 0.00 | -1.70 -1.73", "O5 | -0.20 0.00 -2.14 | 0.01 0.00 -0.02 | 0.04 0.00 | -1.70 -1.73", "O6 | -2.30 0.00 0.00 | -0.05 0.00 0.00 | 0.63 0.00 | -1.18 -1.73", "Mg1 | -2.26 -2.15 0.00 | 0.00 0.08 0.00 | 0.00 0.00 | 1.74 1.74", "Mg2 | -2.26 2.15 0.00 | 0.00 -0.08 0.00 | 0.00 0.00 | 1.74 1.74", "Mg3 | -4.52 0.00 -0.01 | 0.12 0.00 0.00 | 0.01 0.00 | 1.73 1.74", "O7 | -6.52 0.00 -0.01 | 0.03 0.00 0.00 | 0.00 0.00 | -1.74 -1.74"]}, "curves_in_HSE06": {"columns": "x | Q in u½Å | the cell's energy in eV above its own minimum, of Li_Mg(0) | of Li_Mg(-1). Brackets mark a point that the curve leaves out, as one charge's electrons are changing their state there or before it, and a dash one that wasn't obtained.", "points": ["-1.98 | -2.47 | 2.622 | 6.521", "-1.50 | -1.86 | 1.416 | 4.554", "-1.02 | -1.27 | 0.620 | 2.990", "-0.60 | -0.74 | 0.198 | 1.880", "0.00 | 0.00 | 0.000 | 0.748", "0.25 | 0.31 | 0.026 | 0.424", "0.50 | 0.62 | 0.086 | 0.191", "0.75 | 0.93 | (0.134) | 0.048", "1.00 | 1.24 | (0.151) | 0.000", "1.43 | 1.78 | (0.300) | 0.146", "1.86 | 2.32 | (0.743) | 0.611", "2.29 | 2.85 | (1.516) | 1.415", "2.72 | 3.39 | (2.686) | 2.620"]}, "host_crystal": {"primitive_cell_Å": ["2.1019 -2.1019 0.0000", "-2.1019 0.0000 -2.1019", "2.1019 2.1019 0.0000"], "supercell_matrix": [[1, 4, 5], [-1, -2, 3], [3, -2, -1]], "nearest_image_Å": 12.6, "means_over_directions_in_r²SCAN": {"optical_permittivity": 3.01, "static_permittivity": 9.8, "mean_longitudinal_optical_phonon_meV": 89}, "masses_of_one_band_and_valley_in_HSE06": {"electron": {"density_of_states": 0.36, "harmonic_mean": 0.36}, "hole": {"density_of_states": 2.3, "harmonic_mean": 0.86}}}, "notes_on_the_results": {"notes_with_values_in_HSE06_unless_they_name_another_method": ["In r²SCAN a carrier spread over the cell on relaxing, so there are no values."]}, "run_times": ["HSE06 relaxation and search for lower electronic states in our DFT code, 3 runs (160 atoms): 19 to 24 s each on one H100.", "HSE06 in our DFT code: both charges' relaxations, the points of both curves, and the searches for lower electronic states (160 atoms): 153 s on one H100.", "HSE06 relaxation of the perfect supercell, and band edges in the primitive cell, in our DFT code (160 atoms): 14 s on one H200.", "HSE06 electron–phonon couplings with the band edges in our DFT code (160 atoms): 86 s on one H100.", "DD-r²SCAN in our DFT code: both charges' relaxations, the points of both curves, and the searches for lower electronic states (160 atoms): 232 s on one H100.", "DD-r²SCAN relaxation of the perfect supercell, and band edges in the primitive cell, in our DFT code (160 atoms): 20 s on one H200.", "HISS in our DFT code: both charges' relaxations, the points of both curves, and the searches for lower electronic states (160 atoms): 202 s on one H100.", "HISS relaxation of the perfect supercell, and band edges in the primitive cell, in our DFT code (160 atoms): 35 s on one H200.", "r²SCAN in our DFT code: both charges' relaxations, the points of both curves, and the searches for lower electronic states (160 atoms): 501 s on 32 vCPUs (AMD EPYC 9755).", "r²SCAN relaxation of the perfect supercell, and band edges in the primitive cell, in our DFT code (160 atoms): 13 s on 32 vCPUs (AMD EPYC)."]}